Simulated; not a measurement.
{"material": "amorphous Si₂₁S₅₈Se₂₁", "nominal_atomic_percent": {"S": 58.0, "Se": 21.0, "Si": 21.0}, "how_its_cells_were_made": "A learned potential (a NEP) cooled 6 melts of about 100 atoms (starting temperature 1200 K) at 0.7 K/ps, under 0.3 GPa, and another, PET-MAD, annealed them. VASP, in r²SCAN+rVV10 without spin, then relaxed each glass's atoms and volume at 0 K. The melts were cooled under a load, which was chosen to bring six trial glasses near their measured densities. So fast a quench leaves more disorder than a real glass has, and the composition may really crystallise or unmix.", "cell": "Number 1 of 6. One cell's values scatter about the glass's.", "atoms_in_the_cell": {"S": 58, "Se": 21, "Si": 21}, "structure": {"method": "A learned potential's quench, last relaxed in r²SCAN+rVV10 by our DFT code.", "cubic_cell_side_angstrom": 14.358, "positions_angstrom": {"S": [[8.17, 0.19, 13.03], [10.38, 6.2, 12.39], [12.27, 5.44, 6.63], [7.74, 0.17, 5.14], [1.18, 3.38, 3.23], [1.94, 12.19, 1.47], [8.71, 2.1, 8.15], [4.89, 5.4, 4.07], [5.1, 9.73, 9.66], [13.9, 5.87, 13.01], [5.51, 12.06, 7.44], [2.4, 10.28, 0.7], [9.63, 10.14, 2.48], [0.77, 11.84, 8.07], [13.77, 2.33, 2.86], [12.95, 7.51, 10.44], [8.51, 3.2, 0.27], [1.78, 11.06, 4.76], [6.46, 9.42, 2.08], [5.59, 0.64, 10.69], [12.2, 4.08, 10.41], [1.03, 4.54, 10.14], [5.47, 2.64, 6.25], [5.18, 2.26, 13.86], [11.46, 13.88, 11.71], [1.64, 8.54, 6.81], [4.63, 4.38, 11.12], [8.48, 8.95, 13.62], [4.35, 5.74, 7.29], [11.87, 4.4, 0.9], [7.45, 12.84, 1.98], [11.93, 8.55, 14.04], [6.83, 11.06, 12.07], [2.18, 4.08, 13.74], [5.82, 1.46, 2.85], [13.21, 6.83, 5.43], [6.47, 10.45, 8.33], [12.95, 10.44, 6.1], [7.66, 11.1, 5.05], [4.31, 13.32, 13.56], [4.04, 6.37, 11.14], [10.94, 13.59, 3.38], [1.81, 0.95, 0.62], [3.45, 6.11, 5.4], [13.64, 13.93, 5.78], [12.82, 14.3, 0.59], [2.16, 2.5, 4.73], [2.28, 7.89, 3.26], [10.44, 12.94, 6.67], [13.89, 2.2, 12.55], [2.59, 1.27, 11.56], [7.82, 4.22, 12.99], [14.14, 1.37, 9.04], [11.65, 12.86, 8.37], [10.23, 12.03, 14.1], [7.9, 3.84, 4.44], [5.11, 11.28, 11.05], [6.37, 6.04, 7.01]], "Se": [[1.63, 3.53, 6.69], [10.83, 2.45, 7.79], [13.69, 11.28, 13.17], [4.53, 12.84, 4.18], [11.01, 2.07, 5.47], [12.82, 12.94, 2.33], [5.58, 7.19, 12.47], [1.01, 8.98, 1.77], [10.65, 2.77, 0.02], [11.7, 7.19, 3.9], [9.21, 6.69, 1.6], [8.55, 0.11, 9.23], [10.77, 6.93, 7.37], [8.41, 3.23, 11.07], [4.93, 5.94, 0.04], [0.93, 12.78, 12.27], [9.72, 7.36, 5.35], [4.9, 9.11, 5.29], [12.17, 3.84, 3.01], [8.6, 11.75, 10.79], [1.81, 1.8, 8.2]], "Si": [[5.55, 11.27, 5.46], [6.19, 4.5, 5.53], [12.09, 12.89, 13.51], [7.72, 10.95, 2.94], [2.21, 13.4, 14.09], [6.79, 2.01, 4.68], [2.64, 9.14, 4.99], [10.01, 7.53, 13.97], [7.65, 1.06, 11.14], [11.58, 14.23, 5.34], [4.46, 0.81, 12.48], [6.46, 13.9, 3.53], [8.36, 8.8, 1.39], [1.55, 2.11, 13.21], [13.69, 5.56, 10.91], [4.24, 4.07, 13.21], [14.0, 2.93, 10.51], [9.58, 13.1, 12.38], [13.27, 12.29, 7.13], [0.69, 10.4, 6.49], [12.31, 7.16, 12.49]]}}, "density": {"method": "The volume that VASP's r²SCAN+rVV10 gave after the learned potential's quench.", "known_error": "It was about 4% under the measured density in 32 chalcogenide glasses and films.", "g_per_cm3": 2.3}, "thermal_conductivity": {"method": "Calculated by the harmonic theory of Allen and Feldman, in r²SCAN+rVV10 without spin, by our plane-wave PAW DFT code. That relaxed the cell's atoms again at its volume, to 0.003 eV/Å, and found its force constants by perturbation theory, at 300 eV and Γ. They were interpolated to 4×4×4 wavevectors, with the long-ranged forces of the Born charges. A mode's diffusivity sums its couplings to the others by the heat flux, and we gave that sum's delta function a Gaussian's standard deviation of 0.68 meV, which is four spacings of the lower half of the modes. The modes have Bose–Einstein statistics, and the structure is frozen at every temperature. Anharmonicity, the long free paths of sound waves, any electrons' heat and a film's interfaces are left out.", "known_error": "It usually reads low, and it failed its check on changes. For about 35 chalcogenide glasses and films at room temperature, it gave a median of about 0.75 of the measured value, and 0.6 to 1.15 for eight in ten. Most bulk selenides read about 0.7, as did Ge₂Sb₂Te₅, the best-measured film, while one laboratory's films and two Te-rich glasses mostly read high. It followed the changes among bulk Ge–Ga–Se glasses, but among like tellurides it did worse than assuming none. Other temperatures are unchecked, and many such glasses soften or crystallise below 600 K.", "cautions": ["Some of these results are doubtful; see the notes after them."], "at_300_k_w_per_m_k": 0.154, "along_x_y_and_z_at_300_k_w_per_m_k": [0.18, 0.148, 0.133], "by_temperature_w_per_m_k": {"100 K": 0.123, "150 K": 0.137, "200 K": 0.145, "250 K": 0.15, "300 K": 0.154, "400 K": 0.158, "500 K": 0.16, "600 K": 0.161}, "notes_on_the_results": {"cautions": ["In this cell, halving or doubling the Gaussian changes the value at 300 K by 12%."]}}, "dielectric_response": {"method": "Perturbation theory in r²SCAN+rVV10 by our DFT code, on one shifted k-point, with the ions' part from the harmonic modes at Γ. One soft mode can dominate that part in a cell.", "known_error": "These weren't checked against measurements, and defect levels in a quenched cell's gap can inflate them. In 99 chalcogenide cells the electronic constant was a median 6% above that of a method in VASP, and the static one 9%.", "electronic_dielectric_constant": 4.04, "static_dielectric_constant": 4.98, "mean_born_charges_e": {"S": -0.79, "Se": -0.15, "Si": 2.34}}, "run_times": ["r²SCAN+rVV10 relaxation, perturbation theory with a field and Allen–Feldman sums in our DFT code (100 atoms): 543 s on 16 vCPUs (AMD EPYC)."]}